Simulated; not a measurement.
{"formula": "CaSnO3", "space_group": "Pnma", "property": "the thermal expansion, the Grüneisen parameter, and the volume and bulk modulus when warm", "method": {"name": "quasi-harmonic phonons, starting from the crystal as relaxed in r²SCAN", "program": "The DFT code; the learned potential PET-OMAD; the learned potential PET-MAD; the learned potential PET-OMat", "settings": {"functional": "r2SCAN", "axes": false}, "run_in": "r²SCAN", "by_quantity": ["bulk modulus: r²SCAN, Reuss's bound at 300 K", "Grüneisen parameter: r²SCAN, quasi-harmonic to first order, at 300 K", "heat capacity: r²SCAN, quasi-harmonic to first order, at constant pressure, with the electrons' part, if any, at 300 K", "linear thermal expansion: r²SCAN, quasi-harmonic to first order, at 300 K; a mean over directions", "mean linear thermal expansion: r²SCAN, quasi-harmonic to first order; a mean over directions"], "in_general": "Phonons at a few wavevectors are calculated with the crystal pulled and pushed, after relaxing it in the chosen functional. Grüneisen's relation gives the expansion, at the volume of 0 K. Further anharmonicity and magnetic disorder are left out. For 50 simple crystals at 300 K, PBEsol and r²SCAN were typically 5–10% off measurement, and one time in ten a quarter off (Adachi, 2009; Corruccini and Gniewek, 1961; others). The DFT code gives the forces and stresses. Our own scripts take the compliance and the phonons by finite differences, and sum over the modes. Learned potentials, on structures that they relaxed, usually guide the choice of wavevectors and swelling.", "caveats": ["Learned potentials only chose its wavevectors and screened its stability.", "This first-order formula was chosen here over the full quasi-harmonic one because it matched measured expansions better, and this crystal may have been among those compared."]}, "caution": "Some of these results are doubtful; see the notes after them.", "values": {"mean_linear_thermal_expansion_at_300_K_by_r²SCAN_in_10⁻⁶/K": 8.0, "mean_linear_thermal_expansion_from_300_to_1000_K_by_r²SCAN_in_10⁻⁶/K": 9.5, "mean_Grüneisen_parameter_at_300_K_by_r²SCAN": 1.48, "thermal_pressure_coefficient_at_300_K_by_r²SCAN_in_MPa/K": 3.89, "Reuss_bulk_modulus_at_300_K_by_r²SCAN_in_GPa": "159.1 (and 166.0 at 0 K without vibrations)", "heat_capacity_at_constant_pressure_at_300_K_by_r²SCAN_in_J/(K·mol_of_atoms)": 20.0, "volume_at_300_K_with_vibrations_by_r²SCAN_in_Å³_per_atom": "12.51 (and 12.37 without them)", "mean_linear_thermal_expansion_at_300_K_in_the_full_quasi-harmonic_approximation_by_r²SCAN_in_10⁻⁶/K": 8.3, "share_of_the_positive_part_of_the_expansion_at_300_K_that_modes_with_a_negative_Grüneisen_parameter_cancel_by_r²SCAN_in_%": 0}, "structure": {"cell": {"a": 5.684, "b": 7.894, "c": 5.513}, "sites": [["Ca", "4c", 0.0533, 0.25, 0.4859], ["Sn", "4a", 0, 0, 0], ["O", "4c", 0.4614, 0.25, 0.6036], ["O", "8d", 0.2013, 0.5543, 0.6979]], "relaxed_in": "r²SCAN", "starting_structure": "a measured one from the Crystallography Open Database"}, "notes_on_the_results": {"notes": ["Thermal expansion, quasi-harmonic to first order, in the DFT code with r²SCAN. The phonons are frozen waves at one special wavevector, in a supercell of 40 atoms, with the crystal pulled and pushed by up to 0.8%. The wavevectors were chosen by the learned potentials PET-OMAD and PET-MAD, which give 9.1 and 7.9 × 10⁻⁶/K for the mean coefficient, on structures that the potentials relaxed and DFT didn't. In our tests such a set typically missed a denser one's mean coefficient by 1%, and one time in ten by 4%.", "At 300 K the mean linear coefficient is 8.0 × 10⁻⁶/K. The mean coefficient is 3.2 at 100 K, 6.4 at 200 K, 8.9 at 400 K, 9.3 at 500 K, 9.7 at 700 K, 10.0 at 1000 K and 10.1 at 1300 K, and averages 9.5 from 300 to 1000 K. The modes and the stiffness are kept as at 0 K, so a real crystal's coefficient usually rises further when hot.", "At 300 K the coefficient is the mean Grüneisen parameter, 1.48, times the heat capacity, 2.63 J/(K cm³), over three times the bulk modulus, 161.5 GPa by Reuss's bound, all at the volume that zero-point motion gives at 0 K. The first two multiply to the thermal pressure coefficient, by which the pressure rises at fixed volume: 3.89 MPa/K. The full quasi-harmonic approximation, which lets the crystal soften as it swells and here, as a simplification, takes each frequency as a straight line in the strain, gives 8.3 × 10⁻⁶/K, and in insulators tends to overshoot.", "The lowest third of the modes, at 156 cm⁻¹ on average and with 36% of their kinetic energy on Sn, have a Grüneisen parameter of 1.46, and add 3.2 × 10⁻⁶/K to the mean coefficient. For the middle third (299 cm⁻¹, 53% on O) those are 1.42 and 2.7, and for the highest (547 cm⁻¹, 95% on O) 1.58 and 2.1. In our test, a finer set of wavevectors typically moved such a parameter by under 0.1, but by up to 0.4, and a frequency by up to 6%. No mode at these wavevectors has a negative Grüneisen parameter.", "Zero-point motion changes the static crystal's volume by +0.75%, and warming to 300 K by a further +0.40%, which makes 12.51 Å³ per atom. That takes the bulk modulus from the static crystal's 166.0 GPa to 159.1. The heat capacity at 300 K is 19.8 J/(K·mol of atoms) at constant volume, and 20.0 at constant pressure.", "The calculated modes' frequencies follow, in cm⁻¹ at the volume of 0 K, with each one's Grüneisen parameter under an even pressure in brackets. At q = (0, 1/2, 1/2): 2 × 109 (0.32), 2 × 112 (0.53), 2 × 116 (1.40), 2 × 129 (2.21), 2 × 146 (1.94), 2 × 151 (1.11), 2 × 182 (1.73), 2 × 197 (2.37), 2 × 209 (1.37), 2 × 213 (1.74), 2 × 235 (1.37), 2 × 241 (1.51), 2 × 248 (1.74), 2 × 265 (1.54), 2 × 288 (1.03), 2 × 298 (1.11), 2 × 333 (1.02), 2 × 345 (1.07), 2 × 369 (2.09), 2 × 369 (1.75), 2 × 400 (1.50), 2 × 405 (1.57), 2 × 486 (1.18), 2 × 489 (1.19), 2 × 553 (1.97), 2 × 562 (1.87), 2 × 563 (1.93), 2 × 575 (1.85), 2 × 716 (1.40), 2 × 716 (1.39). Here q is in the reciprocal axes of the conventional cell.", "In DFT the crystal is stable at the wavevectors that were calculated, near the volume that zero-point motion gives it, and hasn't been tested elsewhere. It is stable throughout the zone in the learned potentials PET-OMAD, PET-MAD and PET-OMat, on structures that the potentials relaxed and DFT didn't. Left out are defects, melting and other changes of phase, and any anharmonicity beyond the modes' shift with strain."], "on_the_method": {"caveats": ["The wavevectors were chosen by the learned potentials PET-OMAD and PET-MAD, which give 9.1 and 7.9 × 10⁻⁶/K for the mean coefficient, on structures that the potentials relaxed and DFT didn't. In our tests such a set typically missed a denser one's mean coefficient by 1%, and one time in ten by 4%.", "For the middle third (299 cm⁻¹, 53% on O) those are 1.42 and 2.7, and for the highest (547 cm⁻¹, 95% on O) 1.58 and 2.1. In our test, a finer set of wavevectors typically moved such a parameter by under 0.1, but by up to 0.4, and a frequency by up to 6%."]}}, "run_times": {"this_calculation": ["The learned potential PET-OMAD, relaxation, and quasi-harmonic phonons in supercells (20-atom unit cell): 75 s on 4 vCPUs (Intel Xeon).", "The learned potential PET-MAD, relaxation, and quasi-harmonic phonons in supercells (20-atom unit cell): 1.8 min on 4 vCPUs (Intel Xeon).", "The learned potential PET-OMat, relaxation, and quasi-harmonic phonons in supercells (20-atom unit cell): 75 s on 4 vCPUs (Intel Xeon).", "r²SCAN single point, 24 runs (20 atoms, 96 k-points): 16 to 27 s each on 4 vCPUs, summing to 8.4 min.", "r²SCAN single point, 16 runs (40 atoms, 36 k-points): 15 to 47 s each on 16 vCPUs, summing to 6.2 min.", "Together these used 2.5 vCPU-hours."]}}